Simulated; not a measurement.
{"formula": "Ba3DyPu2O9", "space_group": "P-3m1", "property": "magnetic ground state among collinear orders", "method": {"name": "r²SCAN", "program": "our DFT code", "known_error": "On compounds of Ce, Yb and the actinides in our tests, it told rightly whether a magnet has a net moment or is an antiferromagnet in 29 of 41, and gave moments to 30 of 43 that have no magnetic order."}, "notes": ["The moments are spins alone, and a site's is that within a sphere whose radius is about 0.4 of its atom's shortest bond.", "A label such as O1 counts that element's sites, in the structure's order.", "Dy is calculated as trivalent, with its 4f electrons held in the core, so their moment and levels are left out. Its PAW file is pslibrary's, regenerated with an added f projector that was set by agreement with VASP.", "A partly filled 5f shell has several states in r²SCAN, and a calculation can end in one that is up to 0.1 eV per atom above the lowest, with another gap and another ranking of the magnetic orders.", "The moments on plutonium are the spins alone, without the orbital moment, which opposes the spin and is usually as large or larger. The real moments on plutonium, and their order, may be quite different, or they may vanish.", "r²SCAN can give a metal moments that are too large, or that the real one lacks, and can choose the wrong order."], "caution": "Some of these results are doubtful; see the notes after them.", "values": {"magnetic_order_without_4f_moments": "antiferromagnetic", "kind_of_order_is_decided_in_this_method": true, "net_moment_without_4f_moments_μB_per_formula_unit": 0.0, "site_moments_without_4f_moments_μB": {"Pu": [3.15, -3.15], "O1": [0.05, -0.05, 0.0], "O2": [0.04, -0.04]}, "list_of_orders": [{"order": "the ground state's order (spins opposed in 2/3 of the Pu–Pu pairs at 4.37 Å and 5/9 at 6.17 Å)", "energy_meV_per_magnetic_atom": -97}, {"order": "spins opposed in 2/3 of the Pu–Pu pairs at 4.37 Å and 2/3 at 6.17 Å", "energy_meV_per_magnetic_atom": -96}, {"order": "spins opposed in all of the Pu–Pu pairs at 4.37 Å and 1/3 at 6.17 Å", "energy_meV_per_magnetic_atom": -68}, {"order": "spins opposed in 1/3 of the Pu–Pu pairs at 4.37 Å and 5/9 at 6.17 Å", "energy_meV_per_magnetic_atom": -49}, {"order": "parallel spins", "energy_meV_per_magnetic_atom": 0}]}, "structure": {"cell": {"a": 6.17, "c": 7.563}, "sites": [["Ba", "1a", 0, 0, 0], ["Ba", "2d", "1/3", "2/3", 0.3422], ["Dy", "1b", 0, 0, 0.5], ["Pu", "2d", "1/3", "2/3", 0.8327], ["O", "3e", 0.5, 0, 0], ["O", "6i", 0.1703, 0.8297, 0.6699]], "relaxed_in": "r²SCAN", "starting_structure": "a calculated one from the Alexandria database"}, "ground_state": {"method": "r²SCAN", "program": "our DFT code", "energy_above_hull_meV_per_atom": 23}, "notes_on_the_results": {"notes": ["By their coarse meshes of k-points, the list's energies can be several meV off.", "Spins are opposed in 2/3 of the Pu–Pu pairs at 4.37 Å and in 5/9 at 6.17 Å. The spins form (101) layers 1.4 to 2.9 Å apart, two up and two down. The pairs that O bridges at over 140° are Pu–O–Pu at 4.37 Å (180°), 2/3 opposed.", "This is the lowest state found from 12 collinear starts. The list's distances and energies, per Pu, are from rougher runs with fewer k-points, on the structure relaxed from parallel spins. With the two compared states relaxed and with the full k-points, this state lies 17.7 meV per Pu below parallel spins. The list leaves out further states, from −48 up.", "The list's differences are far larger than the final runs', so its states probably have other fillings of the orbitals, and those differences aren't couplings of the spins.", "The ground state's Fermi level lies less than 0.1 eV above a gap of about 0.7 eV, with 2 electrons between them for every 30 atoms, and less than 0.1 eV below a gap of about 0.7 eV, with 2 holes between them for every 30 atoms. r²SCAN puts the filled 5f levels of plutonium too high and the empty ones too low, which can close a gap. Such salts are usually insulators, so the real crystal may well have a gap.", "Its bands and formation energy have no values with spin–orbit coupling, since VASP, which has to add it for this crystal, doesn't find our DFT code's gap, or its lack of one."]}}